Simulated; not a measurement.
{"material": "monolayer h-BN on Mg(0001)", "family": "monolayer boron nitride on conductors", "design": {"channel": "h-BN", "contact": "Mg", "face": null}, "system": "monolayer h-BN on Mg(0001)", "channel": "h-BN", "contact": "Mg", "contact_structure": "hcp", "contact_face": "(0001)", "method": "One unstrained sheet on a slab of the contact, relaxed in r²SCAN+rVV10 by our DFT code, with 0.1 eV of Gaussian smearing, from a structure that the learned potential PET-MAD had chosen and relaxed. The free sheet's HSE06 band edges, with spin–orbit shifts from r²SCAN in VASP, are placed by the electrostatic potential at the sheet's innermost atoms. The values are the cells' weighted mean.", "check_against_measurements": {"summary": "Against published spectra on nine clean conductors (graphite, and faces of Cu, Ni, Pt, Ir, Rh and Ru, such as those of Fernandez et al.), the hole barriers were all too low, by 0.49 eV on average. The change from one contact to another was 0.40 eV off (root mean square), against 0.93 for predicting no change, or 0.39 against 0.52 without Ni. Rh counts at the upper of its two bands, and Ru at an upper band that was read by eye from a figure of Brugger et al. (2008). With the value that they state, the change is 1.14 eV off, against 1.44. A tenth measured contact gave no result. The other properties, the metallic compounds and the layered conductors but graphite weren't compared. These figures are from single relaxations, with no second start close to the contact.", "properties": {"hole barrier": {"bar": "missed, with an error in a change of 1.14 eV if Ru counts at its source's own value, against a bar of 0.40 and 1.44 for predicting no change, though the least resolved change rests on the 0.40 eV that its upper band gives", "least_change_taken_as_resolved": "0.4 eV"}}}, "known_limit": "A grown sheet's large moiré, with its tightly and loosely bound regions, isn't represented. Free h-BN's calculated conduction edge lies at Γ and near the vacuum level, so it is probably a diffuse state outside the sheet, which a contact would move. It was shifted rigidly all the same. The barrier to the sheet's own band at K is about 0.5 eV higher. The relaxation finds one minimum, from a learned potential's choice, though the sheet may have both a close one and a distant one.", "limits": "This is an ideal, clean and static contact to an undoped sheet, unlike a metal that is evaporated straight onto one. The free sheet's edges are moved rigidly, which leaves out the contact's screening of the gap and the mixing of their states. Barriers read from transistors can be far lower. Only pure Fe, Co and Ni have spin, and no charge density wave is looked for. The sheet can shift one thin slab's work function by up to about 0.3 eV.", "definitions": "The electron barrier is the sheet's conduction edge less the Fermi level, and the hole barrier the Fermi level less its valence edge. The spacing is between the two facing planes of atoms. The work of separation parts the two without letting either relax.", "free_sheet": {"structure": "honeycomb", "lattice_A": [2.499, 2.499], "ionisation_energy_eV": 6.576, "electron_affinity_eV": 0.955}, "values": {"electron_barrier_eV": 2.476, "hole_barrier_eV": 3.145, "work_function_of_slab_underside_eV": 3.906, "vacuum_level_change_on_adding_sheet_eV": -0.406, "rigid_work_of_separation_J_per_m2": 0.206, "spacing_between_outer_planes_A": 3.857}, "cells": [{"contact_thickness": "4 planes", "contact_strains": [0.001, 0.001], "area_A2": 113.61, "weight": 0.5, "values": {"electron_barrier_eV": 2.472, "hole_barrier_eV": 3.149, "work_function_of_slab_underside_eV": 3.912, "vacuum_level_change_on_adding_sheet_eV": -0.416, "rigid_work_of_separation_J_per_m2": 0.207, "spacing_between_outer_planes_A": 3.852}, "largest_force_eV_per_A": 0.005, "structure_from_learned_potential": {"cell_A": [[-3.749, 10.823, 0.0], [-7.498, -8.658, 0.0], [0.0, 0.0, 25.673]], "symbols": ["B", "N", "B", "N", "B", "N", "B", "N", "B", "N", "B", "N", "B", "N", "B", "N", "B", "N", "B", "N", "B", "N", "B", "N", "B", "N", "B", "N", "B", "N", "B", "N", "B", "N", "B", "N", "B", "N", "B", "N", "B", "N", "Mg", "Mg", "Mg", "Mg", "Mg", "Mg", "Mg", "Mg", "Mg", "Mg", "Mg", "Mg", "Mg", "Mg", "Mg", "Mg", "Mg", "Mg", "Mg", "Mg", "Mg", "Mg", "Mg", "Mg", "Mg", "Mg", "Mg", "Mg", "Mg", "Mg", "Mg", "Mg", "Mg", "Mg", "Mg", "Mg", "Mg", "Mg", "Mg", "Mg", "Mg", "Mg", "Mg", "Mg", "Mg", "Mg", "Mg", "Mg", "Mg", "Mg", "Mg", "Mg"], "positions_A": [[-15.3, -8.7, 18.53], [-15.3, -7.257, 18.56], [-16.551, -6.536, 18.6], [-16.551, -5.093, 18.601], [-17.801, -4.373, 18.61], [-17.8, -2.929, 18.561], [-19.05, -2.208, 18.541], [-19.049, -0.764, 18.491], [-14.05, -6.536, 18.575], [-14.05, -5.093, 18.582], [-15.301, -4.372, 18.589], [-15.301, -2.928, 18.58], [-16.55, -2.208, 18.562], [-16.549, -0.763, 18.543], [-17.799, -0.042, 18.511], [-17.798, 1.402, 18.516], [-12.801, -4.371, 18.584], [-12.801, -2.928, 18.586], [-14.051, -2.206, 18.598], [-14.051, -0.763, 18.618], [-15.3, -0.042, 18.597], [-15.299, 1.402, 18.613], [-16.548, 2.123, 18.573], [-16.548, 3.566, 18.582], [-11.552, -2.206, 18.578], [-11.552, -0.763, 18.607], [-12.802, -0.041, 18.645], [-12.801, 1.401, 18.673], [-14.05, 2.123, 18.658], [-14.05, 3.566, 18.644], [-15.299, 4.287, 18.609], [-15.299, 5.73, 18.584], [-9.053, -2.207, 18.512], [-9.053, -0.763, 18.525], [-10.303, -0.042, 18.591], [-10.302, 1.401, 18.624], [-11.552, 2.122, 18.663], [-11.551, 3.565, 18.646], [-12.8, 4.286, 18.633], [-12.8, 5.729, 18.574], [-14.05, 6.451, 18.566], [-14.051, 7.895, 18.536], [0.003, -0.002, 14.847], [-1.732, 2.666, 14.858], [-3.178, -0.171, 14.851], [-4.616, -3.003, 14.858], [-6.054, -5.828, 14.855], [-3.46, 5.325, 14.852], [-4.907, 2.495, 14.844], [-6.35, -0.343, 14.866], [-7.787, -3.166, 14.865], [-5.188, 7.985, 14.846], [-6.632, 5.157, 14.842], [-8.074, 2.327, 14.85], [-9.511, -0.507, 14.862], [-1.538, -0.999, 12.228], [-3.268, 1.665, 12.228], [-4.71, -1.166, 12.228], [-6.152, -3.996, 12.228], [-7.594, -6.827, 12.228], [-4.999, 4.329, 12.228], [-6.441, 1.498, 12.228], [-7.883, -1.332, 12.228], [-1.826, 4.496, 12.228], [-6.729, 6.993, 12.228], [-8.171, 4.163, 12.228], [-9.613, 1.332, 12.228], [-3.557, 7.16, 12.228], [0.0, 0.0, 9.618], [-1.73, 2.664, 9.618], [-3.172, -0.166, 9.618], [-4.614, -2.997, 9.618], [-6.056, -5.828, 9.618], [-3.461, 5.328, 9.618], [-4.903, 2.498, 9.618], [-6.345, -0.333, 9.618], [-7.787, -3.164, 9.618], [-5.191, 7.992, 9.618], [-6.633, 5.162, 9.618], [-8.075, 2.331, 9.618], [-9.517, -0.5, 9.618], [-1.538, -0.999, 7.0], [-3.268, 1.665, 7.0], [-4.71, -1.166, 7.0], [-6.152, -3.996, 7.0], [-7.594, -6.827, 7.0], [-4.999, 4.329, 7.0], [-6.441, 1.498, 7.0], [-7.883, -1.332, 7.0], [-1.826, 4.496, 7.0], [-6.729, 6.993, 7.0], [-8.171, 4.163, 7.0], [-9.613, 1.332, 7.0], [-3.557, 7.16, 7.0]]}, "structure_after_dft": {"cell_A": [[-3.749, 10.823, 0.0], [-7.498, -8.658, 0.0], [0.0, 0.0, 25.673]], "symbols": ["B", "N", "B", "N", "B", "N", "B", "N", "B", "N", "B", "N", "B", "N", "B", "N", "B", "N", "B", "N", "B", "N", "B", "N", "B", "N", "B", "N", "B", "N", "B", "N", "B", "N", "B", "N", "B", "N", "B", "N", "B", "N", "Mg", "Mg", "Mg", "Mg", "Mg", "Mg", "Mg", "Mg", "Mg", "Mg", "Mg", "Mg", "Mg", "Mg", "Mg", "Mg", "Mg", "Mg", "Mg", "Mg", "Mg", "Mg", "Mg", "Mg", "Mg", "Mg", "Mg", "Mg", "Mg", "Mg", "Mg", "Mg", "Mg", "Mg", "Mg", "Mg", "Mg", "Mg", "Mg", "Mg", "Mg", "Mg", "Mg", "Mg", "Mg", "Mg", "Mg", "Mg", "Mg", "Mg", "Mg", "Mg"], "positions_A": [[-15.297, -8.694, 18.593], [-15.297, -7.252, 18.622], [-16.547, -6.53, 18.64], [-16.546, -5.088, 18.652], [-17.796, -4.367, 18.645], [-17.796, -2.923, 18.619], [-19.046, -2.203, 18.601], [-19.046, -0.759, 18.573], [-14.047, -6.53, 18.632], [-14.047, -5.087, 18.649], [-15.297, -4.366, 18.644], [-15.297, -2.923, 18.641], [-16.546, -2.202, 18.616], [-16.546, -0.758, 18.602], [-17.796, -0.037, 18.579], [-17.796, 1.407, 18.586], [-12.797, -4.366, 18.644], [-12.798, -2.923, 18.647], [-14.047, -2.201, 18.644], [-14.047, -0.758, 18.652], [-15.296, -0.036, 18.629], [-15.296, 1.407, 18.642], [-16.546, 2.129, 18.618], [-16.546, 3.571, 18.637], [-11.548, -2.201, 18.629], [-11.548, -0.758, 18.644], [-12.798, -0.036, 18.659], [-12.798, 1.406, 18.678], [-14.047, 2.128, 18.664], [-14.047, 3.571, 18.668], [-15.296, 4.292, 18.649], [-15.297, 5.735, 18.646], [-9.049, -2.202, 18.584], [-9.049, -0.758, 18.592], [-10.299, -0.036, 18.627], [-10.298, 1.406, 18.653], [-11.548, 2.128, 18.669], [-11.548, 3.571, 18.667], [-12.797, 4.292, 18.654], [-12.797, 5.735, 18.626], [-14.047, 6.456, 18.622], [-14.048, 7.9, 18.607], [0.001, 0.0, 14.78], [-1.73, 2.666, 14.78], [-3.173, -0.167, 14.78], [-4.616, -2.997, 14.781], [-6.057, -5.826, 14.78], [-3.46, 5.33, 14.78], [-4.902, 2.498, 14.779], [-6.344, -0.333, 14.78], [-7.787, -3.162, 14.782], [-5.191, 7.992, 14.78], [-6.633, 5.162, 14.779], [-8.074, 2.331, 14.78], [-9.516, -0.499, 14.78], [-1.538, -0.999, 12.171], [-3.268, 1.665, 12.171], [-4.71, -1.166, 12.171], [-6.152, -3.996, 12.171], [-7.594, -6.827, 12.171], [-4.999, 4.329, 12.171], [-6.441, 1.498, 12.171], [-7.883, -1.332, 12.171], [-1.826, 4.496, 12.171], [-6.729, 6.993, 12.171], [-8.171, 4.163, 12.171], [-9.613, 1.332, 12.171], [-3.557, 7.16, 12.171], [0.0, 0.0, 9.608], [-1.73, 2.664, 9.608], [-3.172, -0.166, 9.608], [-4.614, -2.997, 9.608], [-6.056, -5.828, 9.608], [-3.461, 5.328, 9.608], [-4.903, 2.498, 9.608], [-6.345, -0.333, 9.608], [-7.787, -3.164, 9.608], [-5.191, 7.992, 9.608], [-6.633, 5.162, 9.608], [-8.075, 2.331, 9.608], [-9.517, -0.5, 9.608], [-1.538, -0.999, 7.0], [-3.268, 1.665, 7.0], [-4.71, -1.166, 7.0], [-6.152, -3.996, 7.0], [-7.594, -6.827, 7.0], [-4.999, 4.329, 7.0], [-6.441, 1.498, 7.0], [-7.883, -1.332, 7.0], [-1.826, 4.496, 7.0], [-6.729, 6.993, 7.0], [-8.171, 4.163, 7.0], [-9.613, 1.332, 7.0], [-3.557, 7.16, 7.0]]}}, {"contact_thickness": "5 planes", "contact_strains": [0.001, 0.001], "area_A2": 113.61, "weight": 0.5, "values": {"electron_barrier_eV": 2.481, "hole_barrier_eV": 3.14, "work_function_of_slab_underside_eV": 3.899, "vacuum_level_change_on_adding_sheet_eV": -0.396, "rigid_work_of_separation_J_per_m2": 0.206, "spacing_between_outer_planes_A": 3.863}, "largest_force_eV_per_A": 0.003, "structure_from_learned_potential": {"cell_A": [[-3.749, 10.823, 0.0], [-7.498, -8.658, 0.0], [0.0, 0.0, 28.259]], "symbols": ["B", "N", "B", "N", "B", "N", "B", "N", "B", "N", "B", "N", "B", "N", "B", "N", "B", "N", "B", "N", "B", "N", "B", "N", "B", "N", "B", "N", "B", "N", "B", "N", "B", "N", "B", "N", "B", "N", "B", "N", "B", "N", "Mg", "Mg", "Mg", "Mg", "Mg", "Mg", "Mg", "Mg", "Mg", "Mg", "Mg", "Mg", "Mg", "Mg", "Mg", "Mg", "Mg", "Mg", "Mg", "Mg", "Mg", "Mg", "Mg", "Mg", "Mg", "Mg", "Mg", "Mg", "Mg", "Mg", "Mg", "Mg", "Mg", "Mg", "Mg", "Mg", "Mg", "Mg", "Mg", "Mg", "Mg", "Mg", "Mg", "Mg", "Mg", "Mg", "Mg", "Mg", "Mg", "Mg", "Mg", "Mg", "Mg", "Mg", "Mg", "Mg", "Mg", "Mg", "Mg", "Mg", "Mg", "Mg", "Mg", "Mg", "Mg"], "positions_A": [[-15.301, -8.692, 21.119], [-15.301, -7.249, 21.148], [-16.552, -6.528, 21.187], [-16.551, -5.085, 21.188], [-17.801, -4.364, 21.198], [-17.8, -2.921, 21.151], [-19.05, -2.2, 21.13], [-19.05, -0.756, 21.08], [-14.051, -6.527, 21.163], [-14.051, -5.084, 21.17], [-15.302, -4.364, 21.176], [-15.301, -2.92, 21.168], [-16.551, -2.199, 21.151], [-16.55, -0.755, 21.132], [-17.799, -0.034, 21.1], [-17.799, 1.41, 21.105], [-12.802, -4.363, 21.172], [-12.802, -2.919, 21.174], [-14.052, -2.198, 21.185], [-14.051, -0.754, 21.205], [-15.3, -0.033, 21.184], [-15.3, 1.41, 21.199], [-16.549, 2.131, 21.161], [-16.549, 3.574, 21.17], [-11.553, -2.198, 21.166], [-11.553, -0.755, 21.194], [-12.802, -0.033, 21.231], [-12.802, 1.41, 21.258], [-14.05, 2.131, 21.243], [-14.05, 3.574, 21.23], [-15.3, 4.295, 21.196], [-15.3, 5.738, 21.172], [-9.054, -2.198, 21.101], [-9.054, -0.755, 21.113], [-10.304, -0.033, 21.178], [-10.303, 1.409, 21.21], [-11.552, 2.13, 21.249], [-11.552, 3.573, 21.233], [-12.801, 4.294, 21.22], [-12.801, 5.737, 21.163], [-14.051, 6.459, 21.155], [-14.052, 7.903, 21.126], [0.003, -0.004, 17.435], [-1.732, 2.666, 17.445], [-3.178, -0.172, 17.438], [-4.617, -3.004, 17.443], [-6.056, -5.829, 17.44], [-3.458, 5.325, 17.437], [-4.907, 2.493, 17.43], [-6.349, -0.345, 17.452], [-7.787, -3.166, 17.451], [-5.188, 7.984, 17.433], [-6.632, 5.157, 17.426], [-8.074, 2.326, 17.436], [-9.51, -0.508, 17.448], [-1.538, -0.999, 14.818], [-3.268, 1.665, 14.818], [-4.71, -1.166, 14.818], [-6.152, -3.996, 14.818], [-7.594, -6.827, 14.818], [-4.999, 4.329, 14.818], [-6.441, 1.498, 14.818], [-7.883, -1.332, 14.818], [-1.826, 4.496, 14.818], [-6.729, 6.993, 14.818], [-8.171, 4.163, 14.818], [-9.613, 1.332, 14.818], [-3.557, 7.16, 14.818], [0.0, 0.0, 12.217], [-1.73, 2.664, 12.217], [-3.172, -0.166, 12.217], [-4.614, -2.997, 12.217], [-6.056, -5.828, 12.217], [-3.461, 5.328, 12.217], [-4.903, 2.498, 12.217], [-6.345, -0.333, 12.217], [-7.787, -3.164, 12.217], [-5.191, 7.992, 12.217], [-6.633, 5.162, 12.217], [-8.075, 2.331, 12.217], [-9.517, -0.5, 12.217], [-1.538, -0.999, 9.617], [-3.268, 1.665, 9.617], [-4.71, -1.166, 9.617], [-6.152, -3.996, 9.617], [-7.594, -6.827, 9.617], [-4.999, 4.329, 9.617], [-6.441, 1.498, 9.617], [-7.883, -1.332, 9.617], [-1.826, 4.496, 9.617], [-6.729, 6.993, 9.617], [-8.171, 4.163, 9.617], [-9.613, 1.332, 9.617], [-3.557, 7.16, 9.617], [0.0, 0.0, 7.0], [-1.73, 2.664, 7.0], [-3.172, -0.166, 7.0], [-4.614, -2.997, 7.0], [-6.056, -5.828, 7.0], [-3.461, 5.328, 7.0], [-4.903, 2.498, 7.0], [-6.345, -0.333, 7.0], [-7.787, -3.164, 7.0], [-5.191, 7.992, 7.0], [-6.633, 5.162, 7.0], [-8.075, 2.331, 7.0], [-9.517, -0.5, 7.0]]}, "structure_after_dft": {"cell_A": [[-3.749, 10.823, 0.0], [-7.498, -8.658, 0.0], [0.0, 0.0, 28.259]], "symbols": ["B", "N", "B", "N", "B", "N", "B", "N", "B", "N", "B", "N", "B", "N", "B", "N", "B", "N", "B", "N", "B", "N", "B", "N", "B", "N", "B", "N", "B", "N", "B", "N", "B", "N", "B", "N", "B", "N", "B", "N", "B", "N", "Mg", "Mg", "Mg", "Mg", "Mg", "Mg", "Mg", "Mg", "Mg", "Mg", "Mg", "Mg", "Mg", "Mg", "Mg", "Mg", "Mg", "Mg", "Mg", "Mg", "Mg", "Mg", "Mg", "Mg", "Mg", "Mg", "Mg", "Mg", "Mg", "Mg", "Mg", "Mg", "Mg", "Mg", "Mg", "Mg", "Mg", "Mg", "Mg", "Mg", "Mg", "Mg", "Mg", "Mg", "Mg", "Mg", "Mg", "Mg", "Mg", "Mg", "Mg", "Mg", "Mg", "Mg", "Mg", "Mg", "Mg", "Mg", "Mg", "Mg", "Mg", "Mg", "Mg", "Mg", "Mg"], "positions_A": [[-15.298, -8.686, 21.208], [-15.298, -7.244, 21.235], [-16.548, -6.522, 21.252], [-16.548, -5.08, 21.263], [-17.798, -4.359, 21.256], [-17.797, -2.915, 21.233], [-19.047, -2.194, 21.215], [-19.047, -0.751, 21.19], [-14.048, -6.522, 21.245], [-14.048, -5.079, 21.261], [-15.298, -4.358, 21.256], [-15.298, -2.915, 21.253], [-16.547, -2.194, 21.23], [-16.547, -0.75, 21.217], [-17.797, -0.029, 21.196], [-17.797, 1.415, 21.202], [-12.799, -4.358, 21.256], [-12.799, -2.915, 21.258], [-14.048, -2.193, 21.255], [-14.048, -0.75, 21.263], [-15.297, -0.028, 21.242], [-15.298, 1.415, 21.253], [-16.547, 2.137, 21.231], [-16.548, 3.579, 21.25], [-11.55, -2.193, 21.241], [-11.549, -0.75, 21.255], [-12.799, -0.028, 21.268], [-12.799, 1.414, 21.286], [-14.048, 2.136, 21.273], [-14.048, 3.579, 21.277], [-15.298, 4.3, 21.26], [-15.298, 5.743, 21.258], [-9.05, -2.194, 21.199], [-9.05, -0.75, 21.207], [-10.3, -0.028, 21.239], [-10.3, 1.414, 21.263], [-11.549, 2.136, 21.277], [-11.549, 3.579, 21.277], [-12.798, 4.3, 21.264], [-12.798, 5.743, 21.239], [-14.048, 6.464, 21.235], [-14.049, 7.908, 21.221], [0.001, 0.0, 17.381], [-1.73, 2.666, 17.381], [-3.173, -0.167, 17.381], [-4.616, -2.997, 17.382], [-6.057, -5.826, 17.381], [-3.46, 5.33, 17.381], [-4.903, 2.498, 17.381], [-6.345, -0.334, 17.382], [-7.787, -3.162, 17.383], [-5.191, 7.992, 17.381], [-6.633, 5.162, 17.381], [-8.074, 2.331, 17.381], [-9.516, -0.499, 17.382], [-1.538, -0.999, 14.767], [-3.268, 1.665, 14.767], [-4.71, -1.166, 14.767], [-6.152, -3.996, 14.767], [-7.594, -6.827, 14.767], [-4.999, 4.329, 14.767], [-6.441, 1.498, 14.767], [-7.883, -1.332, 14.767], [-1.826, 4.496, 14.767], [-6.729, 6.993, 14.767], [-8.171, 4.163, 14.767], [-9.613, 1.332, 14.767], [-3.557, 7.16, 14.767], [0.0, 0.0, 12.173], [-1.73, 2.664, 12.173], [-3.172, -0.166, 12.173], [-4.614, -2.997, 12.173], [-6.056, -5.828, 12.173], [-3.461, 5.328, 12.173], [-4.903, 2.498, 12.173], [-6.345, -0.333, 12.173], [-7.787, -3.164, 12.173], [-5.191, 7.992, 12.173], [-6.633, 5.162, 12.173], [-8.075, 2.331, 12.173], [-9.517, -0.5, 12.173], [-1.538, -0.999, 9.579], [-3.268, 1.665, 9.579], [-4.71, -1.166, 9.579], [-6.152, -3.996, 9.579], [-7.594, -6.827, 9.579], [-4.999, 4.329, 9.579], [-6.441, 1.498, 9.579], [-7.883, -1.332, 9.579], [-1.826, 4.496, 9.579], [-6.729, 6.993, 9.579], [-8.171, 4.163, 9.579], [-9.613, 1.332, 9.579], [-3.557, 7.16, 9.579], [0.0, 0.0, 6.966], [-1.73, 2.664, 6.966], [-3.172, -0.166, 6.966], [-4.614, -2.997, 6.966], [-6.056, -5.828, 6.966], [-3.461, 5.328, 6.966], [-4.903, 2.498, 6.966], [-6.345, -0.333, 6.966], [-7.787, -3.164, 6.966], [-5.191, 7.992, 6.966], [-6.633, 5.162, 6.966], [-8.075, 2.331, 6.966], [-9.517, -0.5, 6.966]]}}], "run_times": ["starting structure from the learned potential PET-MAD, 2 runs (94 to 107 atoms): 44 to 49 s each on 16 vCPUs (AMD EPYC).", "r²SCAN+rVV10 relaxation in our DFT code (94 atoms): 491 s on 16 vCPUs (Intel Xeon).", "r²SCAN+rVV10 single point in our DFT code, 2 runs (94 to 107 atoms): 91 to 118 s each on 60 vCPUs (AMD EPYC).", "r²SCAN+rVV10 single points on the whole and its two parts in our DFT code (94 atoms): 112 s on 16 vCPUs (AMD EPYC).", "r²SCAN+rVV10 relaxation in our DFT code (107 atoms): 158 s on 60 vCPUs (AMD EPYC).", "r²SCAN+rVV10 single points on the whole and its two parts in our DFT code (107 atoms): 98 s on 60 vCPUs (AMD EPYC)."]}